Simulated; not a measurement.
{"formula": "CoVAsO6", "space_group": "P-31c", "property": "lattice thermal conductivity", "of": {"temperature_K": 300}, "method": {"name": "harmonic phonons by finite displacements in r²SCAN+U", "program": "Our DFT code for the forces and phonopy 4.13 for the interpolation, with our own scripts for the force constants and sums", "known_error": "In our tests of r²SCAN, 11 of 136 crystals with a measured structure had an imaginary mode, and in 7 crystals whose lowest mode was at 20i to 73i cm⁻¹, VASP's lay within 9 cm⁻¹ of it."}, "notes": ["The remaining notes are on the crystal's structure and ground state.", "In our tests on oxides, the gap in r²SCAN with a U missed measured ones by 0.5 eV on average, and was about as often too wide as too narrow.", "r²SCAN+U can choose the wrong magnetic order, or give one to a crystal that really has none."], "caution": "Some of these results are doubtful; see the notes after them.", "structure": {"cell": {"a": 4.847, "c": 8.873}, "sites": [["Co", "2b", 0, 0, 0], ["V", "2c", "1/3", "2/3", 0.25], ["As", "2d", "2/3", "1/3", 0.25], ["O", "12i", 0.0071, 0.3657, 0.6365]], "relaxed_in": "r²SCAN+U (U = 2.3 eV on Co and 1 eV on V)", "starting_structure": "a calculated one from the Alexandria database"}, "values": {"conductivity_W_per_m_K": null}, "ground_state": {"method": "r²SCAN+U", "program": "our DFT code", "energy_above_hull_meV_per_atom": 72, "magnetic_order": "antiferromagnetic"}, "notes_on_the_results": {"notes": ["No conductivity was calculated, since the Boltzmann equation needs every phonon to be real.", "There are imaginary modes at 1 of the 4 wavevectors that were calculated. The lowest calculated mode is 82i cm⁻¹ at Γ. It has 45% of its kinetic energy on As and 43% on V, and moves the atoms mostly along c. V moves furthest. So the crystal would distort at 0 K, unless zero-point motion prevents it. Heat can make such a structure stable, which harmonic phonons can't show."]}, "run_times": {"this_property": ["Our DFT code, r²SCAN+U single point, 48 runs (spin-polarised): from 19 s (18 atoms, 192 k-points) to 4.9 min (36 atoms, 96 k-points) on 16 vCPUs, summing to 1.8 h.", "Our DFT code, PBEsol+U single point, 4 runs (18 atoms, spin-polarised): from 10 s (48 k-points, light settings) to 20 s (75 k-points) on 4 vCPUs (Intel Xeon), summing to 60 s.", "Our DFT code, PBEsol+U single point (18 atoms, 320 k-points, spin-polarised): 13 s on 16 vCPUs (Intel Xeon).", "Our DFT code, PBEsol+U search for the lowest filling of the orbitals, 2 runs (18 atoms, 18 k-points, spin-polarised, light settings): 13 to 69 s each on 4 vCPUs (Intel Xeon).", "Our DFT code, PBEsol+U relaxation (18 atoms, 75 k-points, spin-polarised, 5 steps): 11 s on 16 vCPUs (Intel Xeon).", "Our DFT code, PBEsol+U single point with band energies, 2 runs (18 atoms, 320 k-points, spin-polarised): 28 s (bands at 100 k-points) and 46 s (bands at 35 k-points) on 16 vCPUs (Intel Xeon).", "Our DFT code, PBEsol+U DFPT permittivity and Born charges with their ground state (18 atoms, 196 k-points, further k-points of its own for the field's response, spin-polarised): 4.0 min on 16 vCPUs (Intel Xeon).", "phonopy, phonon spectrum and thermal properties from given force constants (18 atoms): 18 s on 4 vCPUs (Intel Xeon).", "phonopy, phonon density of states from given force constants (18 atoms): 8 s on 4 vCPUs (Intel Xeon).", "Together these used 31 vCPU-hours."]}}